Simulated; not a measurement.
{"title": "H₂Se(g) → SeH* + H*, at the two atoms of one dimer (bare Ge and bare Ge) on Ge(001)-2×1", "sort": "dissociative adsorption", "process": "epitaxy on Ge from the vapour, or its doping, pretreatment or contamination", "equation": "H₂Se(g) → SeH* + H*", "surface": "Ge(001)-2×1: rows of dimers, eight to a cell. It is clean. The site is the two atoms of one dimer (Ge and Ge), which are bare. In the equation, * marks a group on the surface.", "molecules": ["hydrogen selenide"], "series": [{"series": "dissociative adsorption, as the reaction changes (crystal: Ge; face: (001)-2×1; cover of the other sites: none; at the two atoms of one dimer (bare Ge and bare Ge))", "what_changes": "the reaction", "here": "H₂Se(g) → SeH* + H*"}, {"series": "dissociative adsorption, as the crystal changes (reaction: H₂Se(g) → SeH* + H*; face: (001)-2×1; cover of the other sites: none; site: the two atoms of one dimer)", "what_changes": "the crystal", "here": "Ge, at the two atoms of one dimer (bare Ge and bare Ge)"}, {"series": "dissociative adsorption, as the face changes (reaction: H₂Se(g) → SeH* + H*; crystal: Ge; cover of the other sites: none)", "what_changes": "the face", "here": "(001)-2×1, at the two atoms of one dimer (bare Ge and bare Ge)"}, {"series": "dissociative adsorption, as the cover of the other sites changes (reaction: H₂Se(g) → SeH* + H*; crystal: Ge; face: (001)-2×1; at the two atoms of one dimer (bare Ge and bare Ge))", "what_changes": "the cover of the other sites", "here": "none"}, {"series": "dissociative adsorption, as the site changes (reaction: H₂Se(g) → SeH* + H*; crystal: Ge; face: (001)-2×1; cover of the other sites: none)", "what_changes": "the site", "here": "at the two atoms of one dimer (bare Ge and bare Ge)"}], "method": {"slab": "The slab has 7 atomic layers, and was built at the bulk's r²SCAN+rVV10 lattice constants. Its lowest two layers are held, as is the underside's ending of H. The top's reconstruction and cover were chosen, and weren't tested against others. For this record DFT relaxed all but the 64 held atoms of the slab's 144 (Ge₁₁₂H₃₂), in a periodic cell of 16.00 by 16.00 Å at 90° (2.56 nm²) that is 25 Å high.", "dft": "Plane-wave PAW DFT in our DFT code, with a cutoff of 510 eV (around which the plane waves fade out), the single k-point (0.25, 0.25), Gaussian smearing of 0.02 eV and a dipole correction. Each gas is one molecule in a box, at the same cutoff. Structures were converged on r²SCAN+rVV10's own forces, to 0.03 eV/Å unless a doubt says otherwise, by our optimiser, in which a learned potential only chooses the next point. Each energy is then a single point with a search for lower electronic states, magnetic ones included. The values in HSE06-D3(BJ), rev-vdW-DF2 and RPBE are such single points on r²SCAN+rVV10's structures, and not those methods' own minima or saddles. RPBE has no dispersion term, so can put a state that dispersion binds, as it does a large adsorbed molecule, far too high.", "search": "Paths were searched with the potential PET-MAD (PET-MAD-S 1.6, learned from r²SCAN without spin), with D3(BJ) added. From 2 choices of reacting atoms it relaxed 210 poses with the bonds half made, tried to climb from 22 of them to saddles, and drove the bonds from 20 other starts, and found 31 paths, repeats included. Some of those tries were on this slab with its other bare atoms of group IV capped by H, since the potential can let them catch the fragments. A saddle from there was only a first guess on the bare slab. 2 of the lowest paths were then tried in DFT. The record gives one that runs downhill from the gas if there is one, and otherwise the lowest, preferring those without side reactions. Each saddle has a negative curvature in DFT, and was followed down on both sides. A lower path, or another reaction altogether, may exist. Any barrier between the gas and the path's start wasn't searched for in DFT.", "zero_point_terms": "They are harmonic, from the vibrations of 9 atoms at and around the reacting bonds, with all the others held. Each is for r²SCAN+rVV10's own states, and needn't suit a method whose value is between others. ", "warnings": "The optimiser's points go through the program's interface for dynamics, which can warn of a trajectory's energy whenever the search jumps to an unrelated structure. A real change of electronic state at a given structure shows against its single point, and is then listed as a doubt."}, "known_errors": ["This sort of step missed our check against measurements. Against 3 measured activation energies of hydrides' and HCl's sticking on Si(001) and Ge(001), with zero-point terms added and the lowest of our mechanisms for each, r²SCAN+rVV10 was off by 0.33 eV on average (98% of their mean size), and too low in each. On the same structures the error was 0.26 eV (77%) in HSE06-D3(BJ), 0.21 eV (62%) in rev-vdW-DF2, 0.19 eV (57%) in RPBE. An apparent activation energy of sticking is only a rough measure of the saddle's energy from the gas.", "In 94 random steps of this kind, a second search with two to four times the tries found a path more than 0.1 eV lower, or one with no barrier, in 6, where barriers averaged 1.0 eV. Six slower ones hadn't ended, and neither search can find a mechanism that wasn't among its routes.", "On our structures, mostly of non-metals, VASP's single points repeated 133 of r²SCAN+rVV10's barriers to 0.008 eV on average (1% of their mean size), and 159 reaction energies to 0.012 eV (1%). A finer k-mesh moved such values by under 0.01 eV on average (under 1%), and by 0.17 eV at most.", "Energies are electronic ones, extrapolated to no smearing, with no zero-point, thermal or entropy terms and no spin–orbit coupling. They hold for this slab and coverage, and the slab's size wasn't varied for this case."], "reacting_bonds": {"site_and_mechanism": "SeH goes to a surface Ge atom and H to the other", "bonds_to_form": ["Se145–Ge11", "H146–Ge12"], "bonds_to_break": ["Se145–H146"]}, "outcome": "One saddle was found on the path.", "values": [{"quantity": "barrier", "definition": "The energy of the saddle less that of the adsorbed complex. The path itself starts 0.04 eV above the latter, and no barrier between those two was calculated.", "eV": {"r²SCAN+rVV10": 0.19, "HSE06-D3(BJ)": 0.26, "rev-vdW-DF2": 0.24, "RPBE": 0.23}, "agreement": "The slab's 3 methods with dispersion span 0.07 eV, or 37% of r²SCAN+rVV10's value.", "zero_point_term_to_add_eV": {"r²SCAN+rVV10": -0.07}}, {"quantity": "saddle's energy from the gas", "definition": "The energy of the saddle less that of the reactants apart. It's negative where the saddle lies below the gas's level.", "eV": {"r²SCAN+rVV10": -0.68, "HSE06-D3(BJ)": -0.69, "rev-vdW-DF2": -0.5, "RPBE": -0.08}, "agreement": "The slab's 3 methods with dispersion agree on the sign, and span 0.19 eV, or 28% of r²SCAN+rVV10's value. RPBE, without dispersion, has the same sign as r²SCAN+rVV10.", "zero_point_term_to_add_eV": {"r²SCAN+rVV10": -0.01}}, {"quantity": "reverse barrier", "definition": "The energy of the saddle less that of the path's end.", "eV": {"r²SCAN+rVV10": 1.27, "HSE06-D3(BJ)": 1.29, "rev-vdW-DF2": 1.08, "RPBE": 1.12}, "agreement": "The slab's 3 methods with dispersion span 0.21 eV, or 17% of r²SCAN+rVV10's value.", "zero_point_term_to_add_eV": {"r²SCAN+rVV10": -0.07}}, {"quantity": "adsorption energy", "definition": "The energy of the adsorbed complex less that of the reactants apart. It's negative where the gas binds, before it reacts. Only places near the reacting sites were searched.", "eV": {"r²SCAN+rVV10": -0.87, "HSE06-D3(BJ)": -0.95, "rev-vdW-DF2": -0.74, "RPBE": -0.32}, "agreement": "The slab's 3 methods with dispersion agree on the sign, and span 0.21 eV, or 24% of r²SCAN+rVV10's value. RPBE, without dispersion, has the same sign as r²SCAN+rVV10.", "zero_point_term_to_add_eV": {"r²SCAN+rVV10": 0.06}}, {"quantity": "reaction energy", "definition": "The energy of the path's end less that of the reactants apart. It's negative where the step releases energy. The product is the minimum in which this path ends, and may not be the lowest.", "eV": {"r²SCAN+rVV10": -1.95, "HSE06-D3(BJ)": -1.98, "rev-vdW-DF2": -1.58, "RPBE": -1.2}, "agreement": "The slab's 3 methods with dispersion agree on the sign, and span 0.40 eV, or 21% of r²SCAN+rVV10's value. RPBE, without dispersion, has the same sign as r²SCAN+rVV10.", "zero_point_term_to_add_eV": {"r²SCAN+rVV10": 0.06}}], "rate_constants": {"about": "log₁₀ of rates in s⁻¹ over one saddle at one site, by harmonic transition-state theory. Each takes its method's energies, and r²SCAN+rVV10's quantum vibrations of the atoms that the zero-point terms cover, with those under 50 cm⁻¹ raised to that. The spread is that of the methods with dispersion. It isn't the whole error, since tunnelling, other paths, anharmonic motion and the other atoms' entropy are left out. None is given where a barrier is too low for the theory, or from a molecule that the method binds by under 3kT. They haven't been checked against measurements, and aren't rates of growth or etching.", "tables": [{"of": "From the adsorbed complex over the saddle. The molecule can desorb instead, so this doesn't rank gases by how readily they react. ", "rates": [{"celsius": 300, "log10_per_second": {"r²SCAN+rVV10": 11.1, "HSE06-D3(BJ)": 10.5, "rev-vdW-DF2": 10.7, "RPBE": 10.7}, "spread_in_decades": 0.6}, {"celsius": 400, "log10_per_second": {"r²SCAN+rVV10": 11.3, "HSE06-D3(BJ)": 10.8, "rev-vdW-DF2": 10.9, "RPBE": 11.0}, "spread_in_decades": 0.5}, {"celsius": 500, "log10_per_second": {"r²SCAN+rVV10": 11.4, "HSE06-D3(BJ)": 11.0, "rev-vdW-DF2": 11.1, "RPBE": 11.1}, "spread_in_decades": 0.4}]}, {"of": "Backwards from the path's end over the saddle.", "rates": [{"celsius": 300, "log10_per_second": {"r²SCAN+rVV10": 2.1, "HSE06-D3(BJ)": 1.9, "rev-vdW-DF2": 3.8, "RPBE": 3.4}, "spread_in_decades": 1.9}, {"celsius": 400, "log10_per_second": {"r²SCAN+rVV10": 3.7, "HSE06-D3(BJ)": 3.5, "rev-vdW-DF2": 5.2, "RPBE": 4.8}, "spread_in_decades": 1.7}, {"celsius": 500, "log10_per_second": {"r²SCAN+rVV10": 4.9, "HSE06-D3(BJ)": 4.7, "rev-vdW-DF2": 6.1, "RPBE": 5.9}, "spread_in_decades": 1.4}]}]}, "states": {"about": "All of these are r²SCAN+rVV10's, unless a key names another method. An atom's number is its place in the cell, and a bonded neighbour is any atom within about 1.3 times the sum of the covalent radii, which at a saddle can be a mere contact. Energies count from the surface before the step, with any arriving gas far away. An imaginary wavenumber is from DFT's curvature along a direction that the optimiser's model gave, so its size is a lower limit. Stiff vibrations are the harmonic ones above 1300 cm⁻¹, of the atoms around the reacting bonds alone. Bader's charges are left out where their basins were doubtful, and on a slab with covalent bonds between like atoms, where their signs can mislead. Löwdin's are on another scale, and are too positive by the electrons that their orbitals miss, as their mean shows. A slab's gap and edges are those of the whole thin slab at its k-points, surface states and underside included, so they aren't the material's own. Those points omit Γ, so they can overstate even the slab's gap, and serve only to compare states. Where a molecule has no bound empty level, its LUMO is a state of its box. The dipole is the whole cell's, and is positive where its positive end is on top.", "in_order": [{"state": "the surface before the step", "is": "a minimum", "bonded_neighbours_Å": {"Ge11": "Ge27 2.44, Ge23 2.44, Ge12 2.53", "Ge12": "Ge24 2.53, Ge28 2.53, Ge11 2.53"}, "loewdin_charges_e": {"Ge11": 0.2, "Ge12": -0.09, "mean of all atoms": 0.03}, "gap_eV": {"r²SCAN+rVV10": 0.72, "HSE06-D3(BJ)": 1.07}, "band_edges_from_the_vacuum_eV": {"r²SCAN+rVV10": {"highest_filled": -5.14, "lowest_empty": -4.41}, "HSE06-D3(BJ)": {"highest_filled": -5.23, "lowest_empty": -4.15}}, "dipole_e_Å": -0.1}, {"state": "the arriving gas", "is": "a molecule of H₂Se", "lengths_Å": {"Se145–H146": 1.46}, "stiff_vibrations_per_cm": [2427, 2441], "bonded_neighbours_Å": {"Se145": "H147 1.46, H146 1.46", "H146": "Se145 1.46"}, "loewdin_charges_e": {"Se145": -0.11, "H146": 0.12, "mean of all atoms": 0.04}, "homo_lumo_gap_eV": {"r²SCAN+rVV10": 5.63, "HSE06-D3(BJ)": 5.88}}, {"state": "the adsorbed complex", "is": "a minimum off the path, the lowest that was found with the gas whole, which may lie at another site", "energy_eV": -0.87, "lengths_Å": {"Se145–H146": 1.49, "Se145–Ge16": 2.64, "H146–Ge12": 2.87}, "stiff_vibrations_per_cm": [2178, 2250], "bonded_neighbours_Å": {"Ge12": "Ge11 2.52, Ge28 2.52, Ge24 2.52", "Ge16": "Ge28 2.46, Ge32 2.47, Ge15 2.58, Se145 2.64", "Se145": "H147 1.48, H146 1.49, Ge16 2.64", "H146": "Se145 1.49"}, "loewdin_charges_e": {"Ge12": -0.17, "Ge16": 0.1, "Se145": 0.22, "H146": 0.13, "mean of all atoms": 0.03}, "gap_eV": {"r²SCAN+rVV10": 0.73, "HSE06-D3(BJ)": 1.08}, "dipole_e_Å": 0.2, "other_bonds_since_the_reactants": "Ge16–Se145 formed"}, {"state": "the path's start", "is": "a minimum", "energy_eV": -0.83, "lengths_Å": {"Se145–Ge11": 2.63, "H146–Ge12": 3.43, "Se145–H146": 1.47}}, {"state": "the saddle", "is": "a saddle", "energy_eV": -0.68, "lengths_Å": {"Se145–Ge11": 2.58, "H146–Ge12": 2.02, "Se145–H146": 1.66}, "angles_deg": {"H146–Se145–Ge11": 73, "Se145–H146–Ge12": 134}, "imaginary_wavenumber_per_cm": 344, "stiff_vibrations_per_cm": [2282], "bonded_neighbours_Å": {"Ge11": "Ge23 2.45, Ge27 2.45, Ge12 2.53, Se145 2.58", "Ge12": "Ge24 2.50, Ge28 2.50, Ge11 2.53", "Se145": "H147 1.48, H146 1.66, Ge11 2.58", "H146": "Se145 1.66"}, "loewdin_charges_e": {"Ge11": 0.11, "Ge12": -0.11, "Se145": 0.1, "H146": 0.08, "mean of all atoms": 0.03}, "gap_eV": {"r²SCAN+rVV10": 0.75, "HSE06-D3(BJ)": 1.1}, "dipole_e_Å": 0.1}, {"state": "the path's end", "is": "a minimum", "energy_eV": -1.95, "lengths_Å": {"Se145–Ge11": 2.38, "H146–Ge12": 1.54, "Se145–H146": 4.07}, "stiff_vibrations_per_cm": [2056, 2361], "bonded_neighbours_Å": {"Ge11": "Se145 2.38, Ge27 2.46, Ge23 2.46, Ge12 2.51", "Ge12": "H146 1.54, Ge24 2.46, Ge28 2.46, Ge11 2.51", "Se145": "H147 1.47, Ge11 2.38", "H146": "Ge12 1.54"}, "loewdin_charges_e": {"Ge11": 0.15, "Ge12": 0.1, "Se145": -0.15, "H146": -0.01, "mean of all atoms": 0.03}, "gap_eV": {"r²SCAN+rVV10": 0.74, "HSE06-D3(BJ)": 1.1}, "dipole_e_Å": -0.16}]}, "structures": {"about": "Positions in Å of the reacting groups and the atoms that hold them, with the vacuum along +z. The slab is periodic in its plane, so two bonded atoms may be printed a cell apart. The minima and saddles are r²SCAN+rVV10's.", "the path's start": "Ge11 8.89 7.98 15.08; Ge12 11.37 7.99 15.76; Ge23 8.12 5.88 14.02; Ge24 11.90 6.15 14.11; Ge27 8.09 10.12 14.14; Ge28 11.90 9.86 14.14; Se145 7.76 7.50 17.41; H146 8.99 7.63 18.20; H147 8.03 6.03 17.17", "the saddle": "Ge11 8.78 7.99 15.06; Ge12 11.26 8.00 15.59; Ge23 8.09 5.85 14.08; Ge24 11.91 6.10 14.11; Ge27 8.08 10.15 14.12; Ge28 11.92 9.91 14.11; Se145 8.55 7.86 17.62; H146 10.17 7.93 17.29; H147 8.59 6.39 17.54", "the path's end": "Ge11 8.64 8.00 15.25; Ge12 11.15 8.00 15.33; Ge23 8.11 5.89 14.09; Ge24 11.90 6.03 14.07; Ge27 8.11 10.11 14.10; Ge28 11.90 9.97 14.07; Se145 7.70 8.07 17.43; H146 11.72 8.00 16.76; H147 7.81 6.61 17.59"}, "run_times": ["relaxations with the learned potential PET-MAD and D3(BJ) (144 atoms): 27 s on 8 vCPUs (AMD EPYC).", "r²SCAN+rVV10 relaxation in our DFT code, with the learned potential PET-MAD choosing the steps, 5 runs (144 to 147 atoms): 69 to 200 s each on 16 vCPUs (AMD EPYC, Intel Xeon).", "r²SCAN+rVV10 single point in our DFT code, with a search for lower electronic states, 8 runs (144 to 147 atoms): 153 to 524 s each on 16 vCPUs (AMD EPYC, Intel Xeon, Intel Xeon 6975P-C).", "search for the step's paths with the learned potential PET-MAD and D3(BJ), 2 runs (147 to 161 atoms): 2,205 to 3,108 s each on 16 vCPUs (AMD EPYC).", "r²SCAN+rVV10 relaxation of a molecule in our DFT code, with the learned potential PET-MAD choosing the steps (3 atoms): 20 s on 8 vCPUs (AMD EPYC).", "r²SCAN+rVV10 single point of a molecule in our DFT code, with a search for lower electronic states (3 atoms): 17 s on 8 vCPUs (AMD EPYC).", "r²SCAN+rVV10 search for saddles and their ends in our DFT code, with the learned potential PET-MAD choosing the steps (147 atoms): 2,287 s on 16 vCPUs (Intel Xeon).", "rev-vdW-DF2 single point of a molecule in our DFT code, with a search for lower electronic states (3 atoms): 12 s on 8 vCPUs (AMD EPYC).", "RPBE single point of a molecule in our DFT code, with a search for lower electronic states (3 atoms): 6 s on 8 vCPUs (AMD EPYC).", "HSE06-D3(BJ) single point of a molecule in our DFT code, with a search for lower electronic states (3 atoms): 12 s on 8 vCPUs (AMD EPYC).", "rev-vdW-DF2 single point in our DFT code, with a search for lower electronic states (144 atoms): 121 s on 16 vCPUs (AMD EPYC).", "RPBE single point in our DFT code, with a search for lower electronic states (144 atoms): 123 s on 16 vCPUs (AMD EPYC).", "HSE06-D3(BJ) single point in our DFT code, with a search for lower electronic states (144 atoms): 33 s on one H200.", "rev-vdW-DF2 single points on 3 structures in our DFT code, with a search for lower electronic states (147 atoms): 718 s on 16 vCPUs (Intel Xeon).", "RPBE single points on 3 structures in our DFT code, with a search for lower electronic states (147 atoms): 546 s on 16 vCPUs (Intel Xeon).", "a run of our DFT code that needed more memory (147 atoms): 660 s on 16 vCPUs (AMD EPYC).", "HSE06-D3(BJ) single points on 3 structures in our DFT code, with a search for lower electronic states (147 atoms): 133 s on one H100.", "r²SCAN+rVV10 force constants by finite differences in our DFT code, 4 runs (144 to 147 atoms): 751 to 2,990 s each on 16 vCPUs (AMD EPYC, Intel Xeon).", "r²SCAN+rVV10 force constants by finite differences in our DFT code (3 atoms): 35 s on 8 vCPUs (AMD EPYC)."]}